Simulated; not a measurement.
{"formula": "Y6Co2Al", "space_group": "Immm", "property": "magnetic ground state among collinear orders", "method": {"name": "r²SCAN", "program": "dft", "known_error": "On metals of V to Ni other than oxides and halides in our tests, it told rightly whether a magnet has a net moment or is an antiferromagnet in 82 of 96, made strong magnets' net moments 14% too large on average, and gave moments to 13 of 22 that have no magnetic order. Its competing phases and elements may have used any of our builds. Put on one zero, their energies agreed within 0.13 meV per atom in nine of ten, but about one magnetic run in fifty ended in another state."}, "notes": ["The moments are spins alone, and a site's is that within a sphere whose radius is about 0.4 of its atom's shortest bond.", "A label such as Y1 counts that element's sites, in the structure's order.", "Moments that are too large can reverse the polarisation's sign, as they do in iron.", "r²SCAN puts the magnetic metals Cr, Fe and Co too low in energy beside many of their compounds, so one that has been made can seem unstable, most of all where that element is among its competing phases.", "In our tests r²SCAN made most magnetic metals' net moments too large, a few by over half. A weak moment can be several times too large, and even a large one may not be real."], "caution": "Some of these results are doubtful; see the notes after them.", "values": {"magnetic_order": "ferrimagnetic", "kind_of_order_is_decided_in_this_method": false, "net_moment_μB_per_formula_unit": 0.33, "magnetisation_T": 0.017, "site_moments_μB": {"Y1": -0.1, "Y2": -0.12, "Y3": -0.11, "Co1": 1.09, "Co2": 1.18}, "spin_polarisation_at_fermi_level_percent": -11, "list_of_orders": [{"order": "parallel spins on Co1 and Co2", "energy_meV_per_magnetic_atom": 0}, {"order": "spins opposed in none of the Co2–Co2 pairs at 2.16 Å, none of the Co1–Co2 pairs at 4.06 Å and all at 6.09 Å", "energy_meV_per_magnetic_atom": 0.9}, {"order": "spins opposed in none of the Co2–Co2 pairs at 2.16 Å, none of the Co1–Co2 pairs at 4.06 Å and half at 6.09 Å", "energy_meV_per_magnetic_atom": 1.7}, {"order": "spins opposed in all of the Co2–Co2 pairs at 2.16 Å, all of the Co1–Co2 pairs at 4.06 Å and half at 6.09 Å (0.2 to 1.1 μB on Co)", "energy_meV_per_magnetic_atom": 30}]}, "structure": {"cell": {"a": 9.478, "b": 9.608, "c": 9.955}, "sites": [["Y", "8l", 0, 0.293, 0.2289], ["Y", "8m", 0.202, 0, 0.1823], ["Y", "8n", 0.2861, 0.3156, 0], ["Co", "4g", 0, 0.1173, 0], ["Co", "4i", 0, 0, 0.3916], ["Al", "2b", 0, 0.5, 0.5], ["Al", "2d", 0.5, 0, 0.5]], "relaxed_in": "r²SCAN", "starting_structure": "a calculated one from the Open Quantum Materials Database"}, "ground_state": {"method": "r²SCAN", "program": "dft", "energy_above_hull_meV_per_atom": 6}, "notes_on_the_results": {"notes": ["By their coarse meshes of k-points, the list's energies can be several meV off.", "The polarisation is averaged over about 0.1 eV, and is negative since it favours the minority spin.", "The magnetic order is undecided, since the lowest states are too close to rank with confidence. One of them has opposed spins and no net moment, and the values are for another. The sites' moments are largely cancelled by an opposed spin that is spread over the other atoms and between them.", "This is the lowest state found from 18 collinear starts. The list's distances and energies, per Co, are from rougher runs with fewer k-points, on the structure relaxed from parallel spins. With the two compared states relaxed and with the full k-points, the best other state whose large spins aren't parallel lies 0.4 meV per Co higher. The list leaves out further states, from +14.4 up."]}}